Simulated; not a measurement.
{"formula": "ZnSb2F12", "space_group": "P-1", "property": "refractive index and optical absorption", "method": {"name": "r²SCAN+rVV10 by independent particles, moved to HSE06's gap, without excitons, local fields, phonons or spin–orbit coupling", "program": "dft", "known_error": "In our tests on 54 crystals with direct gaps over 1.2 eV, it missed the refractive index measured below the gap by 3% on average, while Abbe numbers were about a quarter too high, and absorption near the edge was often only half the measured."}, "notes": ["Local fields would lower the index and the absorption most for light polarised perpendicular to its layers. In our tests on four layered semiconductors, that index less the one within the layers was 0.2 to 0.6 too high, so a large birefringence may be half the real one, and a small one many times too small or of the wrong sign. If p, d or f levels of Sb form a band edge, spin–orbit coupling mixes them, which can brighten a weak or forbidden transition, though not one that parity forbids, and can shrink the spread between polarisations.", "The onsets rest on HSE06's gap, which is too narrow in such halides, and leave out excitons, which lower a real edge and so take back part of that error. In our tests on five, that gap lay from 1.5 eV under the measured edge of absorption to 0.3 above it.", "The remaining notes are on the crystal's structure and ground state.", "The gap of a halide in r²SCAN+rVV10 is typically 25 to 35% too narrow, by our tests."], "structure": {"cell": {"a": 4.925, "b": 5.368, "c": 8.499, "alpha": 74.48, "beta": 89.79, "gamma": 62.98}, "sites": [["Zn", "1a", 0, 0, 0], ["Sb", "2i", 0.2621, 0.5117, 0.7331], ["F", "2i", -0.0002, 0.7324, 0.8714], ["F", "2i", 0.036, 0.2588, 0.4489], ["F", "2i", 0.068, 0.2632, 0.8011], ["F", "2i", 0.4539, 0.7454, 0.7134], ["F", "2i", 0.4595, 0.7435, 0.061], ["F", "2i", 0.4606, 0.7447, 0.3698]], "relaxed_in": "r²SCAN+rVV10", "starting_structure": "a guess, made by putting other elements into another crystal's structure, and relaxing or resizing it with learned potentials"}, "values": {"refractive_index_at_long_wavelengths": 1.49, "electronic_permittivity": 2.23, "refractive_index_at_589_nm": 1.5, "birefringence_at_long_wavelengths": 0.005, "birefringence_at_589_nm": 0.005, "abbe_number": 75, "onset_of_direct_absorption_at_1_per_μm_eV": 6.73, "onset_above_band_gap_eV": 0.16, "onset_of_direct_absorption_at_10_per_μm_eV": 7.47, "direct_absorption_at_589_nm_per_μm": 0, "efficiency_of_an_ideal_solar_cell_0.5_μm_thick_by_direct_absorption_percent": 0.0}, "ground_state": {"method": "r²SCAN+rVV10", "program": "dft", "energy_above_hull_meV_per_atom": 0, "magnetic_order": "none"}, "notes_on_the_results": {"notes": ["Every transition is moved up by 1.52 eV, which makes the least direct gap 6.60 eV, as in HSE06. The band gap in HSE06 is 6.57 eV, and without phonons nothing is absorbed between the two.", "The transition across r²SCAN+rVV10's least direct gap, at Γ, is weak: its Kane energy 2|p|²/m is 0.39 eV, as a mean over polarisations. The first transition at that point whose mean Kane energy is 1 eV or more lies 0.26 eV higher.", "Some polarisation reaches 1 per μm at 6.63 eV, and at 6.84 eV all of them do, a spread of 0.22 eV. The first polarisation lies at 10° from b and the last at 9° from c, 88° apart.", "Up to 14 eV, the mean ε₂, smoothed, has peaks of 1.5 at 8.4 eV and 2.2 at 12.2 eV."]}, "run_times": {"this_property": ["HSE06 single point with band energies (15 atoms, 32 k-points, bands at 1 k-point): 14 s on 16 vCPUs (AMD EPYC).", "r²SCAN+rVV10 single point with independent-particle optics, 2 runs (15 atoms, 108 k-points): 14 s (1 k-point for the optics, 28 empty bands) and 85 s (43 empty bands) on 16 vCPUs (AMD EPYC).", "Together these used 30 vCPU-minutes."]}}